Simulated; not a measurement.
{"step": "Co(CH2CHCH2)(CO)3* → Co(CH2CHCH)(CO)3* + H*", "face": "CoSi(100)", "about": "Part of a network of reactions for the thermal atomic layer deposition of CoSi on itself. The slab was cut from the crystal at rev-vdW-DF2's lattice (a = 4.419 Å), and is 7.5 Å thick, with its lowest 50% of atoms held and Co and Si outermost. In rev-vdW-DF2 it had the lowest surface energy, by only 1 to 3%, of 29 endings of 6 low-index faces that aren't polar, each in its smallest cell, at chemical potentials midway between those of the film's equilibria with its two neighbouring solids. In rev-vdW-DF2's tests of this slab with Cl, CO and an adatom, a finer k-mesh than the energies' moved an energy of adsorption by up to 0.008 eV (0.5%), a wider cell (where the site was the same) by 0.005 eV (0.3%), and more held layers by 0.01 eV (0.7%), where the percentages are of those energies' mean size. The clean slab has no moment in rev-vdW-DF2, but r²SCAN+rVV10 has a magnetic state that is 20 meV an atom lower, which isn't used.", "method": "Plane-wave PAW DFT in our DFT code. rev-vdW-DF2 made the structures and vibrations, from starts that learned potentials proposed, and r²SCAN+rVV10, optB88-vdW and RPBE are single points on those structures. optB88-vdW is close kin to rev-vdW-DF2, so their agreement shows little, and RPBE has no dispersion, so it binds large fragments too weakly. A star marks what is adsorbed. Each fragment is alone in its cell on a clean face, where a film that grows is crowded and rough. Energies are electronic, with no zero-point energy unless they say so. The slab is Co64Si64, with its lowest 64 atoms held, in a cell of 1.56 nm² by 25 Å, with a dipole correction. Its k-mesh is 2×2 shifted for structures and 2×2 shifted for energies, which are extrapolated from a Gaussian smearing of 0.2 eV. Each energy had a search for lower electronic states. rev-vdW-DF2's also tested for a magnet, and the other methods have spin only where it found one. Wavenumbers are with the slab held still, so by the reduced mass the stretch of a bond to one of its atoms is too low, by up to about half where that atom is much the lighter. Reactants and products are each at their lowest found, and apart, from runs that aren't among those timed here. For a metal complex that any cycle doses, a whole silane, H2, O2, O3 and N2O, that is only among the forms in which it lands from the gas. Free molecules and solids were relaxed in rev-vdW-DF2 too, in cells and meshes of their own, and each method has one cutoff for them and the slab. Atoms count as bonded within 1.22 times the sum of their covalent radii plus 0.1 Å, and hollows of different stacking aren't told apart.", "search": "The learned potential PET-MAD began 18 scans and 40 guesses with the bonds half made, and refined the lowest, which it also tried at 24 other places. Another learned potential climbed from 32 copies of the lowest tops. DFT tried 2 of the lowest paths, and a lower one may exist. Moves between sites and conformers are taken to be faster than the step. One calculator jumped between all these structures, which is the likely cause of any warning on its trajectory's energy.", "known_errors": ["Against 15 barriers of small molecules on Ru, Rh, Ir and NiAl, derived from measurements (three are those of functionals that match molecular beams, one of them RPBE), the mean absolute error was 0.41 eV (46% of the mean size) in rev-vdW-DF2, 0.50 (55%) in r²SCAN+rVV10, 0.35 (39%) in optB88-vdW and 0.16 (18%) in RPBE. On average rev-vdW-DF2 put the 7 from the gas 0.56 eV (77%) too low, the 5 splittings on the surface 0.29 eV (31%) too low and the 3 recombinations 0.28 eV (22%) too high. In rev-vdW-DF2, 29 differences between them of over 0.2 eV (0.87 on average) were 58% off, and 86% had the right sign. So rev-vdW-DF2 missed our pass mark (0.2 eV and 25%, with differences under 50% off and 85% right in sign). RPBE met it. Trends between faces are barely tested. No measured case had a halogen, a precursor or a large ligand, or was on Mo or a silicide.", "In all 26 whole reactions that were checked against tabulated enthalpies (of metal halides, carbonyls and RuO₄), all four methods put the way from the gaseous precursor to the film too far uphill, by a mean 1.6 to 1.9 eV a molecule (47% to 57% of the mean size). Their spread doesn't show this error, and how it's shared among the steps is unknown.", "A random 162 steps were searched again on PET-MAD alone, about three times as hard and from another seed. In rev-vdW-DF2 its top was over 0.1 eV lower (about 14% of a typical barrier) in 24, and that much higher in 11. Only 10 of the lower ones were converged saddles that lead to the products, and those were at most 0.5 eV lower.", "As a test of the program alone, VASP made r²SCAN+rVV10 single points on the same structures for 1099 steps of smaller fragments without spin. Its barriers differed from our DFT code's by a mean 0.004 eV (0.6% of their mean size), and by at most 0.03."], "outcome": "The top is a saddle that was converged on DFT's forces, with a negative curvature along its mode. DFT relaxations from its two sides gave the structures before and after it. Those could stop at 0.05 eV/Å, so either may be a shelf and no true minimum.", "top_above_the_reactants_eV": {"rev-vdW-DF2": 0.55, "r²SCAN+rVV10": 0.59, "optB88-vdW": 0.54, "RPBE": 0.28, "range": "0.31 eV, 63% of their mean size (0.05 eV without RPBE)"}, "top_above_the_free_molecule_eV": {"rev-vdW-DF2": -1.46, "r²SCAN+rVV10": -1.76, "optB88-vdW": -1.4, "RPBE": 0.11, "range": "1.87 eV, 158% of their mean size (0.36 eV without RPBE)", "signs": "differ, but only by RPBE's"}, "reaction_energy_eV": {"rev-vdW-DF2": -0.29, "r²SCAN+rVV10": -0.31, "optB88-vdW": -0.21, "RPBE": -0.19, "range": "0.12 eV, 48% of their mean size (0.10 eV without RPBE)", "signs": "agree"}, "rates": {"about": "By transition-state theory, at kT/h over the highest in free energy of the top and the two sides, with no tunnelling, diffusion or count of equivalent paths. Where two fragments meet, a constant is per site, and is to be multiplied by both coverages. The adsorbate's atoms vibrate harmonically on a rigid slab, with imaginary modes and those under 50 cm⁻¹ raised to that, which understates the entropy of what is loosely bound.", "°C": [200, 300, 400], "forward": {"rev-vdW-DF2_zero_point_change_to_the_top_eV": -0.13, "rev-vdW-DF2_prefactor_over_the_top_at_300_°C_per_s": "3.9e+13", "log10_rate_constant_per_s": {"rev-vdW-DF2": [9.0, 9.9, 10.5], "r²SCAN+rVV10": [8.7, 9.6, 10.3], "optB88-vdW": [9.1, 10.0, 10.6], "RPBE": [11.9, 12.3, 12.5], "range": [3.2, 2.7, 2.2], "range_without_RPBE": [0.4, 0.4, 0.3]}}, "backward": {"rev-vdW-DF2_zero_point_change_to_the_top_eV": 0.02, "rev-vdW-DF2_prefactor_over_the_top_at_300_°C_per_s": "6.9e+13", "log10_rate_constant_per_s": {"rev-vdW-DF2": [4.6, 6.3, 7.4], "r²SCAN+rVV10": [4.0, 5.8, 7.0], "optB88-vdW": [5.6, 7.1, 8.1], "RPBE": [8.6, 9.5, 10.2], "range": [4.6, 3.7, 3.2], "range_without_RPBE": [1.6, 1.3, 1.1]}}, "from_the_gas": {"about": "Of an ideal gas that is trapped at every collision, and then either leaves or takes this step, on 15 sites a nm².", "collisions_per_site_and_s_at_10_Pa": [6000.0, 5400.0, 5000.0], "log10_chance_per_collision": {"rev-vdW-DF2": [0.0, 0.0, 0.0], "r²SCAN+rVV10": [0.0, 0.0, 0.0], "optB88-vdW": [0.0, 0.0, 0.0], "RPBE": [-6.3, -6.2, -6.0], "range": [6.3, 6.2, 6.0], "range_without_RPBE": [0.0, 0.0, 0.0]}}}, "in_rev-vdW-DF2": {"apart": {"Co(CH2CHCH2)(CO)3*": "Co to 2 Co and 1 Si; C to 1 Co (×2); C to 1 Co and 1 Si; O to 1 Si", "Co(CH2CHCH)(CO)3*": "Co to 2 Co and 3 Si; C to 1 Si; C to 1 Co (×3); C to 1 Co and 1 Si; O to 1 Co", "H*": "H to 1 Co and 1 Si"}, "along_the_path": {"before": {"eV_against_the_top_on_the_structures_mesh": -0.24, "parting_C2–H4_Å": 1.11, "bonded": "Co to 1 Co and 1 Si; C to 1 Co (×2)"}, "top": {"eV_against_the_top_on_the_structures_mesh": 0.0, "parting_C2–H4_Å": 1.54, "bonded": "Co to 1 Co and 1 Si; C to 1 Co and 1 Si; H to 1 Co; C to 1 Co"}, "after": {"eV_against_the_top_on_the_structures_mesh": -0.25, "parting_C2–H4_Å": 2.5, "bonded": "Co to 1 Co and 1 Si; C to 1 Co and 1 Si; H to 1 Co; C to 1 Co"}}, "at_the_top": {"bonds_to_the_slab_Å": {"Co1–Si(s)": [2.53], "Co1–Co(s)": [2.66], "C2–Co(s)": [2.0], "C2–Si(s)": [2.19], "H4–Co(s)": [1.5], "C10–Co(s)": [1.8]}, "own_bonds_Å": {"Co1–C5": 2.04, "C2–C5": 1.44, "Co1–C7": 2.08, "C5–C7": 1.41, "Co1–C10": 2.13, "C10–O11": 1.18, "Co1–C12": 1.77, "C12–O13": 1.16, "Co1–C14": 1.76, "C14–O15": 1.15}, "bader_charge_e": -0.66, "bader_charges_e": {"Co1": 0.57, "C2": -0.43, "C5": -0.07, "C7": -0.14, "C10": 0.76, "O11": -1.12, "C12": 0.9, "O13": -1.14, "C14": 0.99, "O15": -1.1}, "work_function_eV": {"clean": 4.79, "with_it": 4.61}, "d_band_centre_of_the_bonded_atoms_when_clean_eV": -1.05, "moment_of_the_cell_μB": 0.01, "largest_move_of_a_slab_atom_Å": 0.23, "wavenumbers_cm-1": "602i 48 54 55 74 94 97 114 134 153 197 221 254 339 374 383 400 422 438 442 450 501 516 533 559 583 593 774 874 923 964 972 1092 1201 1262 1378 1464 1822 1924 1939 2027 2982 3015 3039 3117", "structure_Å": "Co1 0.00 0.00 2.42; C2 -1.74 1.70 1.80; H3 -2.72 1.29 2.09; H4 -2.05 3.18 1.50; C5 -0.85 1.78 2.92; H6 -1.29 1.72 3.92; C7 0.54 1.98 2.77; H8 1.17 2.15 3.65; H9 0.93 2.39 1.83; C10 2.02 -0.26 1.80; O11 2.95 -0.21 2.52; C12 -0.96 -1.48 2.38; O13 -1.54 -2.48 2.50; C14 0.53 -0.41 4.04; O15 0.85 -0.68 5.11; Si(s) -0.88 0.59 0.12; Co(s) 1.32 -0.41 0.14; Co(s) -1.87 2.72 0.08"}}, "notes": ["Whatever has over nine atoms other than H is in a wider cell than the rest. Each energy is taken against its own cell's clean slab."], "doubts": ["Some of these results are doubtful; see the notes after them."], "notes_on_the_results": {"doubts": ["Co(CH2CHCH2)(CO)3* has a moment, but r²SCAN+rVV10 would make the whole slab a magnet. So that method ran without spin, and its energy includes rev-vdW-DF2's change with spin, of -0.00 eV.", "The top has a moment, but r²SCAN+rVV10 would make the whole slab a magnet. So that method ran without spin, and its energy includes rev-vdW-DF2's change with spin, of -0.00 eV."]}, "run_times": ["a search for a fragment's poses with the learned potential PET-MAD (143 atoms): 3,067 s on 16 vCPUs (AMD EPYC).", "a search for a step's saddles with the learned potential PET-MAD (143 atoms): 2,062 s on 16 vCPUs (AMD EPYC).", "rev-vdW-DF2 search for a saddle and its ends in our DFT code, with the learned potential PET-MAD choosing the steps, 2 runs (143 atoms): 3,667 to 4,531 s each on 16 vCPUs (AMD EPYC).", "rev-vdW-DF2 relaxation of a slab in our DFT code (128 atoms): 64 s on 16 vCPUs (AMD EPYC).", "rev-vdW-DF2 single point on a slab in our DFT code, with a search for lower electronic states, 4 runs (128 to 143 atoms): 55 to 3,044 s each on 16 vCPUs (AMD EPYC).", "r²SCAN+rVV10 single point on a slab in our DFT code, with a search for lower electronic states, 2 runs (128 to 143 atoms): 196 to 391 s each on 16 vCPUs (AMD EPYC).", "optB88-vdW single point on a slab in our DFT code, with a search for lower electronic states, 2 runs (128 to 143 atoms): 63 to 965 s each on 16 vCPUs (AMD EPYC).", "RPBE single point on a slab in our DFT code, with a search for lower electronic states, 2 runs (128 to 143 atoms): 44 to 688 s each on 16 vCPUs (AMD EPYC).", "searches for saddles and their ends with a learned potential, and not DFT (143 atoms): 30 s on one shared H100.", "rev-vdW-DF2 force constants of an adsorbate by finite differences in our DFT code, 3 runs (143 atoms): 2,011 to 2,990 s each on 16 vCPUs (AMD EPYC)."]}